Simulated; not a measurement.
{"formula": "Cs2Hg3F8", "space_group": "C2/m", "property": "band gap", "method": {"name": "HSE06, without phonons or spin–orbit coupling, but for the values that name the coupling", "program": "dft", "known_error": "In our tests on 150 semiconductors to which it gave 1 to 4 eV, HSE06 missed the measured gap by 0.3 eV on average, and was up to about 1 eV too narrow in ionic ones."}, "notes": ["The change that spin–orbit coupling makes to the gap is from HSE06 made self-consistent with it.", "In our tests on 16 gaps under 4 eV, HSE06 with the coupling was 0.2 eV narrower than measured on average, and it can be 1 eV narrower in an ionic crystal.", "Coordinates of k are in the reciprocal axes of the conventional cell."], "structure": {"cell": {"a": 13.706, "b": 7.27, "c": 6.132, "beta": 109.76}, "sites": [["Cs", "4i", 0.281, 0, 0.828], ["Hg", "2a", 0, 0, 0], ["Hg", "4h", 0, 0.2567, 0.5], ["F", "4i", 0.089, 0, 0.408], ["F", "4i", 0.3923, 0, 0.4919], ["F", "8j", 0.0942, 0.2105, 0.881]], "relaxed_in": "r²SCAN", "starting_structure": "a calculated one from the Alexandria database"}, "values": {"band_gap_eV": 3.8, "gap_type": "indirect", "valence_top_at": "zone-boundary point k = (0, 0, 0.5)", "conduction_bottom_at": "Γ", "least_direct_gap_eV": 4.0, "least_direct_gap_at": "Γ", "band_gap_with_spin_orbit_eV": 3.69, "least_direct_gap_with_spin_orbit_eV": 3.88}, "ground_state": {"method": "r²SCAN", "program": "dft", "energy_above_hull_meV_per_atom": 51, "band_gap_eV": 2.52, "band_gap_with_spin_orbit_eV": 2.41, "magnetic_order": "none"}, "run_times": {"this_property": ["HSE06 single point with band energies, 2 runs (13 atoms): 9 s (16 k-points, bands at 1 k-point) and 15 s (32 k-points, bands at 3 k-points) on 16 vCPUs.", "HSE06+SOC single point with band energies (13 atoms, 16 k-points, bands at 1 k-point): 54 s on 16 vCPUs (Intel Xeon).", "Together these used 21 vCPU-minutes."]}}